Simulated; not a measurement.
{"formula": "SiB6", "space_group": "R-3m", "property": "magnetic ordering temperature, exchange couplings and magnons", "method": {"name": "r²SCAN linear response, with a classical Monte Carlo", "program": "The DFT code and UppASD 6.0.2"}, "notes": ["These values belong to the calculated collinear order, which may well not be the real one, and another order would have others.", "The spins are turned slightly, with all the electrons free to relax, and the energy is mapped on E = −Σ J e·e over pairs of unit vectors, so a positive J favours parallel spins.", "The Curie–Weiss temperature is much rougher than an ordering temperature, and can have the wrong sign where couplings compete.", "A coupling's neighbours are the number of such pairs that an atom of its first site has, on average.", "The remaining notes are on the crystal's structure and ground state.", "r²SCAN can give a metal moments that are too large, or that the real one lacks, and can choose the wrong order."], "caution": "Some of these results are doubtful; see the notes after them.", "values": {"curie_temperature_K": 30, "mean_field_temperature_K": 180, "curie_weiss_temperature_K": 180, "model_keeps_the_order": true, "magnon_bandwidth_meV": 375, "mean_spins_with_what_they_induce_μB": {"Si": 0.55}, "chief_couplings": [{"pair": "Si–Si", "distance_Å": 2.51, "neighbours": 1, "J_meV": 40.7}, {"pair": "Si–Si", "distance_Å": 3.83, "neighbours": 3, "J_meV": 0.9}, {"pair": "Si–Si", "distance_Å": 6.12, "neighbours": 6, "J_meV": 0.31}, {"pair": "Si–Si", "distance_Å": 7.22, "neighbours": 3, "J_meV": 2.5}, {"pair": "Si–Si", "distance_Å": 8.12, "neighbours": 6, "J_meV": -1.0}]}, "structure": {"cell": {"a": 6.123, "c": 11.973}, "sites": [["Si", "6c", 0, 0, 0.1048], ["B", "18h", 0.1048, 0.8952, 0.3818], ["B", "18h", 0.1506, 0.8494, 0.5279]], "relaxed_in": "r²SCAN", "starting_structure": "a calculated one from the Open Quantum Materials Database"}, "ground_state": {"method": "r²SCAN", "program": "dft", "energy_above_hull_meV_per_atom": 72, "magnetic_order": "ferromagnetic", "kind_of_order_is_decided_in_this_method": false}, "notes_on_the_results": {"notes": ["No d or f shell in it has a moment of over 0.25 μB, so the model takes the atoms with the largest moments for its spins. Such moments needn't act as rigid spins, so its temperatures may be far off.", "In this calculation it is a metal.", "All of one atom's couplings add up to: Si +46.5 meV. The model fades them out between 12 and 24 Å, and each sum is of the faded ones, though the chief couplings are given whole.", "In the model this order is stable against every small turn, so no spiral, canting or other order lies lower. But the DFT code, with all the couplings that its k-mesh gives and none faded out, warned that the order is unstable. So it is doubtful that the order holds, though the model keeps it.", "Moments this small change their size as they turn, which the model leaves out, so the temperatures may be wrong by a factor of two or more.", "The magnons are from linear spin-wave theory without anisotropy, and the stiffness D of ħω = Dq² is 23 meV Å², the geometric mean of three principal values that run from 9.9 to 130. That is an exchange stiffness A of 0.08 pJ/m. But the long waves depend too much on distant couplings for that to be given as a value. The higher magnons would be broadened by the electrons' spin flips. The model holds these small moments at a fixed size, so its magnons may be far off.", "The response is on a k-mesh of 640 points, with a smearing of 0.1 eV.", "A metal's distant couplings converge slowly. In our test on 142 metals of up to 16 atoms, by the force theorem, a k-mesh 1.5 times as fine, with the couplings faded out by 36 Å, changed the mean-field temperature by a median 1%. It changed those stiffnesses and magnon speeds that we would give as values by a median 3%, and one in ten by over 14%, and it reversed the order's stability against small turns in 9 of the metals.", "The remaining notes are on the crystal's structure and ground state.", "The magnetic order is undecided, since no order with opposed spins was tried."]}, "run_times": {"this_property": ["r²SCAN single point (14 atoms, 5×5×5 k-mesh, spin-polarised, light settings): 7 s on 4 vCPUs (AMD EPYC).", "r²SCAN single point with exchange couplings (14 atoms, 640 k-points, spin-polarised): 5.9 min on 4 vCPUs (Intel Xeon).", "UppASD, classical Heisenberg Monte Carlo temperature scan with the model's ground state and spin waves (2 spins and 878 couplings per cell, supercells of some thousands of spins): 11 min on 2 vCPUs (AMD EPYC).", "Together these used 47 vCPU-minutes."]}}